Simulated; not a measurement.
{"formula": "Ni2PdPt", "space_group": "Cmmm", "property": "optical response and colour of a metal", "method": {"name": "r²SCAN", "program": "dft", "known_error": "In our tests on 21 metals, its reflectance near 633 nm missed the measured one by 4 percentage points in the median, but by 19 to 28 in copper, TiN and AuAl₂, and in an earlier test by 38 in VN."}, "notes": ["The spectrum is that of independent particles, without local fields or spin–orbit coupling. The free electrons' damping isn't calculated, but taken as 0.1 eV. The transitions between bands are smeared by 0.1 eV, and their lifetimes, which would smooth peaks and dips, are left out.", "A reflectance is a flat surface's at normal incidence, and the colour is that of its mirror reflection in daylight. They and ε are means over polarisations. The film is free-standing and has that mean ε, and the sunlight is AM1.5G. The sphere is far smaller than the wavelength, and a value for a range is a mean over photon energy.", "These are the figures of the magnetic order that is given, and can change much with that order. The plasma energy and colour can be far off if the moments are false.", "The lowest plasmon is taken as the first energy at which ε₁ rises through zero with an ε₂ under 2, or under 5 if that zero is sharp.", "The remaining notes are on the crystal's structure and ground state.", "r²SCAN can give a metal moments that are too large, or that the real one lacks, and can choose the wrong order."], "structure": {"cell": {"a": 5.409, "b": 7.162, "c": 2.696}, "sites": [["Ni", "4e", 0.25, 0.25, 0], ["Pd", "2c", 0.5, 0, 0.5], ["Pt", "2d", 0, 0, 0.5]], "relaxed_in": "r²SCAN", "starting_structure": "a calculated one from the Alexandria database"}, "values": {"unscreened_plasma_energy_of_free_electrons_eV": 6.09, "least_unscreened_plasma_energy_over_polarisations_eV": 5.63, "polarisation_of_plasmon_and_onset": "along c", "lowest_plasmon_eV": null, "interband_onset_eV": null, "reflectance_percent": {"450 nm": 63, "550 nm": 68, "633 nm": 70, "650 nm": 71}, "permittivity_at_633_nm": {"ε1": -14, "ε2": 21}, "interband_ε2": {"0.5 eV": 123, "0.75 eV": 60, "1 eV": 42, "1.25 eV": 34, "1.5 eV": 30, "2 eV": 20, "3 eV": 11, "5 eV": 5.1}, "plasmonic_quality_−ε1/ε2_at_633_nm": 0.7, "colour_CIELAB": {"L*": 86, "a*": 0, "b*": 4, "C*": 4}, "sunlight_absorbed_by_an_opaque_piece_percent": 27, "daylight_through_a_10_nm_film_percent": 21, "width_of_hyperbolic_range_eV": 0.0, "absorption_of_a_small_sphere_in_water_um2_per_um3": {"400 to 700 nm": 15, "700 to 1350 nm": 3.2}, "mean_interband_ε2_from_800_to_2500_nm": 51}, "ground_state": {"method": "r²SCAN", "program": "dft", "energy_above_hull_meV_per_atom": 18, "magnetic_order": "ferromagnetic"}, "notes_on_the_results": {"notes": ["The free electrons' plasma energy is 6.09 eV (5.7 along a, 5.6 along b and 6.9 along c). The plasmon is given for light polarised along c, where the crystal conducts best. That polarisation's ε₁ first rises through zero at 7.71 eV, but with an ε₂ of 2.9 that is too damped to count as a plasmon. With such a loss a zero counts only if its width is under a fifth of its energy, and this one's width is 5.60 eV. That polarisation has no plasmon up to 24 eV.", "For light polarised along c, the ε₂ of the transitions between bands is already over 1 at 0.3 eV, the lowest energy that is looked at, so no onset is given.", "At 633 nm, depending on the polarisation, it reflects 71% along a, 69% along b and 70% along c, a contrast of 2 points.", "The absorption of a small sphere of it in water has no strong, clear peak between 0.5 and 5 eV, but rises to 101 μm² per μm³ by 5 eV. The sphere's plasmon needs ε₁ near −3.5 and a small ε₂.", "From 7.29 eV to 7.70 eV, ε₁ is negative for one polarisation and positive for another. But to count as hyperbolic it has to be larger in size than ε₂ in both, and no such range is 0.05 eV wide. Within that stretch it comes nearest at 7.50 eV, where ε is −0.08 + 3.0i along a, 0.24 + 3.0i along b and −0.23 + 2.9i along c."]}, "run_times": {"this_property": ["r²SCAN single point with independent-particle optics (4 atoms, 3,888 k-points, 1,944-point k-mesh for the optics, 77 bands, k·p interpolation between the k-points, spin-polarised): 76 s on 16 vCPUs (AMD EPYC)."]}}